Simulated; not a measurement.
{"formula": "GeSi7", "space_group": "P-43m", "property": "point defect", "of": {"defect": "Ge vacancy"}, "method": {"name": "r²SCAN supercell at one k-point, searched from several starting structures in PBEsol, corrected for its size, and set against HSE06's band edges", "program": "VASP 6.6.1, with our DFT code for the band edges and the permittivity, and pydefect 0.10.1 for the correction", "known_error": "This sort of defect wasn't checked systematically, but donors' levels deeper than 0.1 eV were 0.4 eV from measured ones on average, and anion vacancies' 0.6 eV; formation energies were 0.5 eV off for Schottky and Frenkel pairs, nearly all in halides, and a like calculation of neutral oxygen vacancies was 0.8 eV off."}, "caution": "Some of these results are doubtful; see the notes after them.", "structure": {"cell": {"a": 5.469}, "sites": [["Ge", "1a", 0, 0, 0], ["Si", "3c", 0, 0.5, 0.5], ["Si", "4e", 0.2525, 0.2525, 0.2525]], "relaxed_in": "r²SCAN", "starting_structure": "a calculated one from the Materials Project"}, "values": {"host_band_gap_eV": 0.97, "stable_charges": [1, 0, -1], "transition_levels": [{"charges": "+1/0", "above_valence_band_eV": 0.1, "below_conduction_band_eV": 0.86}, {"charges": "0/-1", "above_valence_band_eV": 0.75, "below_conduction_band_eV": 0.22}], "formation_energy_with_fermi_level_at_valence_band_top_eV": {"+2": 4.32, "+1": 4.13, "0": 4.23, "-1": 4.98, "-2": 6.03, "-3": 7.86}, "formation_energy_with_fermi_level_in_mid_gap_eV": 4.23, "growth_for_these_energies": {"favours_the_defect": "most", "chemical_potentials_from_elements_at_0_K_eV": {"Ge": 0.0}, "in_equilibrium_with": ["elemental Si"]}, "unpaired_electrons": {"+1": 1, "0": 0, "-1": 1}, "capture_of_a_carrier": {"charge_before": -1, "captures": "hole", "zero_phonon_line_eV": 0.75, "relaxation_energy_eV": 0.14, "mean_phonon_energy_meV": 31, "huang_rhys_factor": 4.7, "classical_barrier_to_nonradiative_capture_eV": 0.62, "emission_peak_if_radiative_eV": 0.6, "emission_width_at_300_K_eV": 0.21}}, "ground_state": {"method": "r²SCAN", "program": "our DFT code", "energy_above_hull_meV_per_atom": 4, "magnetic_order": "none"}, "notes_on_the_results": {"notes": ["Charges from +2 to −4 were calculated, in a supercell of 48 atoms whose images lie 9.5 Å apart. There, at one mean-value k-point, away from Γ, VASP relaxed 22 defect structures with PBEsol, and then, with r²SCAN, the best at each charge that the defect held. A relaxation stops, often at its first step in the second functional, once it is predicted to gain under 4 meV more in the first or 8 meV in the second, and that gain is counted. One that runs out of steps may have up to 50 meV left. The size correction (after Kumagai and Oba) uses a static permittivity of 12.0.", "Aligned by the mean electrostatic potential, HSE06's valence-band top lies 0.25 eV below r²SCAN's, and its conduction-band bottom 0.11 eV above r²SCAN's, whose gap is 0.61 eV with the supercell's settings. Unless it is said below, a deep level stays put while those edges move, so its depth changes by that edge's shift.", "At a charge of 0, its 4 nearest Si (at first 2.39 Å away) move about 0.3 Å inwards. At a charge of −1, with one unpaired electron and 51% of the atoms' spin on two Si, its 4 nearest Si (at first 2.39 Å away) move about 0.3 Å inwards. At a charge of +1, with one unpaired electron and 59% of the atoms' spin on two Si, its 4 nearest Si (at first 2.39 Å away) move about 0.05 Å inwards.", "These energies put the crystal 4 meV per atom above its competing phases of other formulas, which is within the functional's error, so it is taken as level with them, which narrows the chemical potentials' range or fixes them.", "At a charge of −1 the defect can capture a hole from the valence-band top, which frees 0.75 eV. The atoms then move, by 2.7 amu^½ Å in mass-weighted distance, and give 0.14 eV to phonons, so the emission peaks at 0.60 eV. By the forces that set off that motion, the phonons' mean energy is 31 meV, and so the Huang–Rhys factor is 4.7. That makes the band 0.16 eV wide at half its height in the cold, and 0.21 eV at 300 K. The two states' parabolas cross 0.62 eV up, which is the classical barrier to capture without light. Any error in HSE06's gap passes into these energies. Stiff modes rule the phonons' mean energy, so the Huang–Rhys factor is a lower bound. In our tests in GaN, this method's emission peaks were 0.15 to 0.9 eV too low.", "With the Fermi level at the valence-band top, the formation energy is 9.96 eV at a charge of −4. By these runs that charge is never stable, and in a larger cell the defect may not keep it.", "At a charge of +2 and −3, where it isn't stable, the last carriers may be the band's own, which only so small a cell holds near the defect. The size correction reaches 1.8 eV, so the energy at a charge of −3 is less sure. The level (+1/0) lies inside r²SCAN's own valence band, and would leave the gap if it moved with that edge to HSE06's. The level (+1/0) lies so near the valence-band top that the charge +1 may not be stable.", "The remaining notes are on the crystal's structure and ground state.", "At its size, the gap in r²SCAN is typically 20 to 40% too narrow, by our tests, and can be under half the real one."]}, "run_times": {"this_property": ["Our DFT code, r²SCAN single point (8 atoms, 54 k-points): 7 s on 4 vCPUs (Intel Xeon Platinum 8259CL).", "Our DFT code, HSE06 single point with band energies (8 atoms, 5×5×5 k-mesh, bands at 1 k-point): 12 s on 16 vCPUs (AMD EPYC).", "Our DFT code, r²SCAN single point with band energies (8 atoms, 108 k-points, bands at 4 k-points): 5 s on 4 vCPUs (AMD EPYC).", "Our DFT code, r²SCAN DFPT Γ-point phonons, permittivity and Born charges with their ground state (8 atoms, 256 k-points, further k-points of its own for the field's response): 77 s on 4 vCPUs (Intel Xeon 6975P-C).", "pydefect, finite-size charge corrections, 26 runs: 2 to 3 s each on 4 vCPUs (Intel Xeon), summing to 53 s.", "Its runs, timed or not, include those on the perfect crystal, and any on an element, but not those behind its hull of competing phases."]}}